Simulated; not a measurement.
{"formula": "SmMn(SeO3)2Cl", "space_group": "P-1", "property": "dielectric response", "method": {"name": "r²SCAN+U (U = 1.7 eV on Mn) finite displacements for the vibrations and the Born charges, by forces and Berry phases, and HSE06 perturbation theory for the electronic permittivity, at 0 K, in its magnetic order", "program": "our DFT code", "known_error": "In our tests of this method on magnetic insulators in which HSE06 gave a value, most of them with a U, the electronic permittivity was typically 5% from the measured one (12 crystals, whose mean errors reached 10%), and the static one typically 7% (15, many measured at room temperature, whose mean errors reached 21%), but no tested crystal had 4f in the core."}, "notes": ["The indices and the reflectance, at normal incidence, hold well below the gap and above the vibrations, and the polarisability is by Clausius and Mossotti's relation. A single permittivity is a mean over directions, and the single index and the reflectance follow from the mean electronic permittivity. The principal indices are listed lowest first, and the birefringence is their spread.", "Tensors have x along a and y in the plane of a and b, and a Born tensor is that of the atom at its site's listed position, with a row for each direction of the field. An element's sites are numbered in the structure's order.", "The listed frequencies are harmonic, at Γ and transverse, with each degenerate set given once. Stability away from Γ wasn't calculated.", "The remaining notes are on the crystal's structure and ground state.", "Sm is calculated as trivalent, with its 4f electrons held in the core, so their moment and levels are left out. Its PAW file is pslibrary's, regenerated with an added f projector that was set by agreement with VASP.", "Sm's empty 4f level may really lie below the conduction band, and narrow the gap.", "In our tests on oxides of divalent Mn or Ni, the gap in r²SCAN with a U was mostly too narrow, by up to 1.8 eV.", "r²SCAN+U can choose the wrong magnetic order, or give one to a crystal that really has none."], "caution": "Some of these results are doubtful; see the notes after them.", "structure": {"cell": {"a": 7.019, "b": 7.245, "c": 8.055, "alpha": 86.63, "beta": 71.8, "gamma": 64.28}, "sites": [["Sm", "2i", 0.1812, 0.1693, 0.4682], ["Mn", "2i", 0.1962, 0.0962, 0.9793], ["Se", "2i", 0.1796, 0.5249, 0.1827], ["Se", "2i", 0.2967, 0.7389, 0.6825], ["Cl", "2i", 0.4355, 0.851, 0.169], ["O", "2i", 0.0825, 0.2762, 0.7772], ["O", "2i", 0.0916, 0.8938, 0.5997], ["O", "2i", 0.125, 0.3156, 0.1863], ["O", "2i", 0.1727, 0.8292, 0.8987], ["O", "2i", 0.1834, 0.5234, 0.3933], ["O", "2i", 0.4469, 0.8773, 0.6136]], "relaxed_in": "r²SCAN+U (U = 1.7 eV on Mn)", "starting_structure": "a measured one from the Crystallography Open Database"}, "values": {"static_permittivity": 8.72, "electronic_permittivity": 3.29, "ionic_permittivity": 5.43, "refractive_index": 1.81, "principal_refractive_indices": [1.8, 1.813, 1.829], "birefringence": 0.03, "reflectance_below_the_gap": 0.084, "electronic_polarisability_Å3_per_formula_unit": 18.0, "static_permittivity_tensor": [[8.68, -0.74, -0.5], [-0.74, 8.14, -0.44], [-0.5, -0.44, 9.33]], "electronic_permittivity_tensor": [[3.31, 0, 0.03], [0, 3.25, -0.03], [0.03, -0.03, 3.31]], "born_charges_e": [{"site": "Sm", "mean": 4.0, "tensor": [[4.02, -0.02, -0.19], [0.01, 3.92, -0.04], [-0.28, -0.11, 4.07]]}, {"site": "Mn", "mean": 2.5, "tensor": [[2.68, -0.01, 0.32], [-0.01, 2.3, -0.07], [0.15, 0.2, 2.53]]}, {"site": "Se1", "mean": 2.57, "tensor": [[2.07, 0.1, 0.31], [0.13, 3.39, 0.03], [0.33, -0.03, 2.26]]}, {"site": "Se2", "mean": 2.72, "tensor": [[3.21, -0.1, -0.13], [0.04, 1.86, -0.32], [0.04, -0.42, 3.1]]}, {"site": "Cl", "mean": -1.25, "tensor": [[-1.27, 0, 0.08], [0.11, -1.17, -0.11], [0.07, -0.1, -1.33]]}, {"site": "O1", "mean": -1.69, "tensor": [[-1.29, 0.57, -0.06], [1.02, -2.1, -0.3], [-0.23, 0.18, -1.69]]}, {"site": "O2", "mean": -1.89, "tensor": [[-2.59, 0.56, -0.44], [-0.12, -1.67, 0.4], [-0.5, 0.81, -1.42]]}, {"site": "O3", "mean": -1.74, "tensor": [[-1.43, -0.55, -0.03], [-1.07, -2.35, 0.16], [-0.33, -0.34, -1.45]]}, {"site": "O4", "mean": -1.71, "tensor": [[-1.38, -0.12, 0.1], [-0.26, -1.13, 0.13], [0.11, -0.77, -2.61]]}, {"site": "O5", "mean": -1.64, "tensor": [[-1.16, 0.18, -0.55], [0.13, -1.63, -0.07], [0.09, 0, -2.14]]}, {"site": "O6", "mean": -1.87, "tensor": [[-2.88, -0.61, 0.57], [0.01, -1.43, 0.18], [0.56, 0.57, -1.31]]}], "infrared_active_frequencies_cm-1": [65, 87, 100, 115, 122, 145, 149, 156, 161, 174, 177, 184, 192, 210, 225, 259, 286, 296, 349, 383, 418, 448, 484, 532, 696, 706, 714, 727, 798, 831], "permittivity_that_each_adds": [0.13, 0.12, 0.05, 0.41, 0.66, 0.3, 0.14, 0.67, 0.16, 0.16, 0.13, 0.3, 0.29, 0.07, 0.19, 0.15, 0.19, 0.17, 0.06, 0.09, 0.02, 0.19, 0.16, 0.09, 0.26, 0.12, 0.02, 0.11, 0.01, 0.01], "other_optical_frequencies_cm-1": [78, 86, 95, 100, 109, 119, 128, 139, 151, 156, 160, 170, 172, 183, 191, 204, 205, 240, 265, 286, 316, 367, 384, 416, 445, 495, 515, 702, 721, 757, 772, 804, 861], "highest_polar_longitudinal_frequency_cm-1": 842}, "ground_state": {"method": "r²SCAN+U", "program": "our DFT code", "energy_above_hull_meV_per_atom": 0, "magnetic_order_without_4f_moments": "ferromagnetic", "kind_of_order_is_decided_in_this_method": false}, "notes_on_the_results": {"notes": ["Perturbation theory here doesn't take r²SCAN with spin, so the electronic permittivity is HSE06's, on the same structure. The field's k-mesh was a little too coarse. So HSE06's response is corrected by half of the change that PBEsol+U shows from that mesh to a converged one, since HSE06's electronic permittivity changed by about that share in our tests. Uncorrected, the mean electronic permittivity is 3.26.", "Of the 5.43 that the ions add to the mean permittivity, 0.67 comes from the vibration at 156 cm⁻¹ (kinetic energy 28% Cl, 22% O, 20% Mn, 15% Sm and 14% Se) and 0.66 from that at 122 cm⁻¹ (37% Cl, 24% Mn, 14% Se, 13% Sm and 12% O). The lowest vibration that adds 0.1 or more is at 65 cm⁻¹ (39% Se, 36% O, 13% Mn and 10% Sm), and adds 0.13. The polar vibrations' mean frequency, weighted by what each adds and taken over inverse squares, is 156 cm⁻¹.", "The lowest optical vibration's kinetic energy is 39% Se, 36% O, 13% Mn and 10% Sm, and the highest one's 92% O.", "The structure's symmetry forbids piezoelectricity.", "For comparison, the crystal was relaxed again and calculated wholly in PBEsol, with a U of 3.9 eV on Mn. Its volume there is 1.5% smaller. Its gap on the k-mesh is then 3.58 eV. That gives a mean electronic permittivity of 3.73 and a static one of 9.55, with the lowest vibration at 64 cm⁻¹. That relaxation, and any run in PBEsol with phonons or Berry phases, count in this record's times, but not in its values.", "The remaining notes are on the crystal's structure and ground state.", "The magnetic order is undecided, since the lowest states are too close to rank with confidence.", "The gap depends on the order: in r²SCAN+U and on the same k-points, another state, with opposed spins and no net moment, has a gap that is 0.06 eV wider."]}, "run_times": {"this_property": ["Our DFT code, r²SCAN+U finite-difference Γ-point phonons with their ground state (22 atoms, 36 k-points, spin-polarised): 42 min on 16 vCPUs (Intel Xeon).", "Our DFT code, r²SCAN+U single point with Berry-phase polarisation, 67 runs (22 atoms, 48 k-points, spin-polarised): 15 to 72 s each on 16 vCPUs, summing to 36 min.", "Our DFT code, HSE06 single point (22 atoms, 8 k-points, spin-polarised): 3.9 min on 16 vCPUs (Intel Xeon).", "Our DFT code, HSE06 DFPT permittivity and Born charges with their ground state (22 atoms, 8 k-points, spin-polarised): 36 min on 16 vCPUs (Intel Xeon).", "Our DFT code, PBEsol+U single point, 3 runs (22 atoms, spin-polarised): from 22 s (36 k-points) to 33 s (120 k-points) on 16 vCPUs, summing to 88 s.", "Our DFT code, PBEsol+U single point with band energies, 6 runs (22 atoms, 120 k-points, spin-polarised): from 34 s (bands at 30 k-points) to 2.5 min (bands at 126 k-points) on 16 vCPUs, summing to 8.3 min.", "Our DFT code, PBEsol+U DFPT permittivity and Born charges with their ground state, 2 runs (22 atoms, spin-polarised): 56 s (8 k-points) and 4.2 min (36 k-points, 4×4×4 k-mesh for the field's response in a reduced basis) on 16 vCPUs (AMD EPYC).", "Our DFT code, PBEsol+U relaxation (22 atoms, 36 k-points, spin-polarised, 8 steps): 66 s on 16 vCPUs (AMD EPYC).", "Our DFT code, PBEsol+U DFPT Γ-point phonons, permittivity and Born charges with their ground state (22 atoms, 36 k-points, 4×4×4 k-mesh for the field's response in a reduced basis, spin-polarised): 20 min on 16 vCPUs (AMD EPYC).", "Together these used 41 vCPU-hours."]}}